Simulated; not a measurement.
{"formula": "GaPO4", "space_group": "I-4", "property": "elastic stiffness", "method": {"name": "r²SCAN, from the stresses under strains of about 1% with the atoms relaxed, at 0 K", "program": "dft", "known_error": "In our tests of r²SCAN on semiconductors and insulators without moments, the bulk modulus was typically 6% from the measured one (167 crystals), and the shear modulus 4%, mostly too high (57)."}, "notes": ["The constants are the independent ones, in Voigt's notation, with x along a and y in the plane of a and b.", "The first three moduli are a polycrystal's, as Hill's means of Reuss's and Voigt's bounds, and they give the sound speeds and the Debye temperature. The hydrostatic bulk modulus is a single crystal's, in the limit of zero pressure. The minimum conductivity is Cahill's estimate of what vibrations alone would carry in the same solid fully disordered, at high temperature, and isn't the crystal's.", "An elastically stable crystal can still have unstable vibrations.", "The remaining notes are on the crystal's structure and ground state.", "The gap in r²SCAN is typically 20 to 30% too narrow, by our tests."], "caution": "The crystal's structure or ground state is in some doubt; see the notes after the results.", "structure": {"cell": {"a": 4.906, "c": 7.413}, "sites": [["Ga", "2a", 0, 0, 0], ["P", "2c", 0, 0.5, 0.25], ["O", "8g", 0.1365, 0.2793, 0.1344]], "relaxed_in": "r²SCAN", "starting_structure": "a calculated one from the Alexandria database"}, "values": {"bulk_modulus_GPa": 26.3, "shear_modulus_GPa": 20.1, "young_modulus_GPa": 48.0, "poisson_ratio": 0.2, "elastically_stable": true, "elastic_constants_GPa": {"C11": 59.7, "C12": -9.9, "C13": 22.9, "C33": 58.5, "C44": 20.7, "C66": 18.8, "C16": -1.7}, "density_g_per_cm3": 3.07, "hydrostatic_bulk_modulus_GPa": 24.8, "bulk_modulus_bounds_GPa": [24.8, 27.7], "shear_modulus_bounds_GPa": [18.7, 21.5], "universal_anisotropy_index": 0.88, "bulk_over_shear_modulus": 1.31, "young_moduli_along_x_y_z_GPa": [43.7, 43.7, 37.4], "linear_compressibilities_along_x_y_z_per_TPa": [19.1, 19.1, 2.15], "longitudinal_sound_speed_km_per_s": 4.16, "transverse_sound_speed_km_per_s": 2.56, "mean_sound_speed_km_per_s": 2.82, "debye_temperature_K": 342, "minimum_lattice_thermal_conductivity_W_per_m_K": 0.85}, "measured": ["Measured on GaPO4 (P3121): density 3570 kg/m³.", "Measured on GaPO4 (α-quartz homeotype, P3121): density 3.57 g/cm³ (single crystal, 298 K).", "Measured on GaPO4 (trigonal (quartz form), P3121): density 3.54 g/cm³ (X-ray density)."], "ground_state": {"method": "r²SCAN", "program": "dft", "energy_above_hull_meV_per_atom": 7, "magnetic_order": "none"}, "notes_on_the_results": {"notes": ["The remaining notes are on the crystal's structure and ground state.", "The crystal lies 7 meV per atom above another structure of this formula, a measured one (COD 1518035) in space group P3_121."]}, "run_times": {"this_property": ["r²SCAN relaxation in a fixed cell for the elastic constants, 3 runs (6 atoms, 6×6×6 k-mesh): from 7 s (1 step) to 22 s (5 steps) on 4 vCPUs, summing to 51 s.", "r²SCAN relaxation in a fixed cell for the elastic constants, 2 runs (6 atoms, 6×6×6 k-mesh, 5 steps): 8 to 9 s each on 16 vCPUs (AMD EPYC).", "Together these used 7.9 vCPU-minutes."]}}